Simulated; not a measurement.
{"formula": "Ca2FeAl2Si4BO16", "space_group": "P-1", "property": "effective masses", "method": {"name": "r²SCAN+U without spin–orbit coupling or phonons, as the bare bands' conductivity masses, averaged over each edge's carriers at 300 K", "program": "The DFT code and BoltzTraP2 26.3.1"}, "notes": ["A carrier's mass is the harmonic mean over directions.", "The distance to the next band is the least at one k-point, among the states within 0.1 eV of the edge.", "A density-of-states mass is that of one band with both spins which would hold as many carriers.", "The moments are held in their order, which a real crystal may have lost at 300 K. Another order, even of nearly the same energy, can halve or double a heavy mass.", "Values are capped at 50 mₑ. A heavier mass is only rough, and the interpolation's noise can make it far too light.", "These masses can depend strongly on the U, and with the same U two codes differed by a quarter in one of our tests. Real carriers in such a crystal may hop as small polarons, which are left out.", "Coordinates of k are in the reciprocal axes of the conventional cell.", "The remaining notes are on the crystal's structure and ground state.", "In our tests on oxides, the gap in r²SCAN with a U missed measured ones by 0.5 eV on average, and was about as often too wide as too narrow.", "r²SCAN+U can choose the wrong magnetic order, or give one to a crystal that really has none."], "caution": "Some of these results are doubtful; see the notes after them.", "structure": {"cell": {"a": 7.193, "b": 8.987, "c": 9.006, "alpha": 87.97, "beta": 77.21, "gamma": 81.17}, "sites": [["Ca", "2i", 0.1718, 0.4007, 0.0927], ["Ca", "2i", 0.2358, 0.8816, 0.6738], ["Fe", "2i", 0.232, 0.6229, 0.3825], ["Al", "2i", 0.0555, 0.2391, 0.8136], ["Al", "2i", 0.3418, 0.0861, 0.9424], ["Si", "2i", 0.2115, 0.2714, 0.4474], ["Si", "2i", 0.2181, 0.9806, 0.2736], ["Si", "2i", 0.2967, 0.5115, 0.7329], ["Si", "2i", 0.3507, 0.7363, 0.9828], ["B", "2i", 0.4659, 0.2111, 0.6299], ["O", "2i", 0.0215, 0.933, 0.2513], ["O", "2i", 0.0486, 0.3113, 0.6026], ["O", "2i", 0.1015, 0.1908, 0.9983], ["O", "2i", 0.1213, 0.4381, 0.8358], ["O", "2i", 0.1375, 0.1421, 0.3625], ["O", "2i", 0.2092, 0.6737, 0.1366], ["O", "2i", 0.2302, 0.4178, 0.3394], ["O", "2i", 0.2294, 0.6221, 0.6013], ["O", "2i", 0.2805, 0.8939, 0.9076], ["O", "2i", 0.3205, 0.8551, 0.3856], ["O", "2i", 0.3299, 0.1442, 0.7383], ["O", "2i", 0.3734, 0.6103, 0.8477], ["O", "2i", 0.386, 0.0044, 0.13], ["O", "2i", 0.4246, 0.2016, 0.4778], ["O", "2i", 0.4434, 0.2633, 0.9785], ["O", "2i", 0.4745, 0.376, 0.6619]], "relaxed_in": "r²SCAN+U (U = 2.5 eV on Fe)", "starting_structure": "a calculated one from the Alexandria database"}, "values": {"electron_mass_mₑ": "over 50", "electron_masses_by_direction_mₑ": {"at 2° from a": 45, "at 6° from the normal to the ab plane": "over 50", "at 6° from the normal to the ac plane": "over 50"}, "electron_density_of_states_mass_mₑ": 19, "effective_density_of_conduction_states_at_300_K_per_cm3": 2.1e+21, "conduction_bottom_at": "zone-boundary point k = (0.5, 0.5, 0)", "distance_to_the_next_conduction_band_of_its_spin_eV": 0.0, "distance_to_the_conduction_bottom_of_the_other_spin_eV": 3.11, "hole_mass_mₑ": "over 50", "hole_masses_by_direction_mₑ": {"at 14° from a": 24, "at 14° from the normal to the ac plane": "over 50", "at 2° from the normal to the ab plane": "over 50"}, "hole_density_of_states_mass_mₑ": 15, "effective_density_of_valence_states_at_300_K_per_cm3": 1.4e+21, "valence_top_at": "zone-boundary point k = (0, 0.5, 0)", "distance_to_the_next_valence_band_of_its_spin_eV": 0.09, "distance_to_the_valence_top_of_the_other_spin_eV": 0.0}, "ground_state": {"method": "r²SCAN+U", "program": "dft", "energy_above_hull_meV_per_atom": 55, "magnetic_order": "ferromagnetic", "kind_of_order_is_decided_in_this_method": false}, "notes_on_the_results": {"notes": ["Electrons, whose edge lies at the zone-boundary point k = (0.5, 0.5, 0): 45.2 mₑ at 2° from a, 430 at 6° from the normal to the ab plane and 540 at 6° from the normal to the ac plane, with a harmonic mean of 110. Their density-of-states mass, that of one band with both spins which would hold as many carriers as all their valleys do, is 19.1 mₑ. At the edge's own wavevector, the next band of its spin lies 0.03 eV higher. Among the states within 0.1 eV of the edge, that vertical distance falls to zero. The other spin's edge lies about 3.11 eV higher.", "Holes, whose edge lies at the zone-boundary point k = (0, 0.5, 0): 23.8 mₑ at 14° from a, 140 at 14° from the normal to the ac plane and 540 at 2° from the normal to the ab plane, with a harmonic mean of 59. Their density-of-states mass, that of one band with both spins which would hold as many carriers as all their valleys do, is 14.7 mₑ. At the edge's own wavevector, the next band of its spin lies 0.15 eV lower. Among the states within 0.1 eV of the edge, that vertical distance falls to about 0.09 eV. The other spin's edge lies at about the same level.", "HSE06 puts the conduction bottom at zone-boundary point k = (0.5, 0, 0.5), so the electrons' masses may differ from these.", "The gap of these bands, 1.42 eV, is well under HSE06's, 2.54, but HSE06 can overstate the gaps of such compounds, so either may be the nearer.", "The remaining notes are on the crystal's structure and ground state.", "The magnetic order is undecided, since the lowest states are too close to rank with confidence."], "on_the_method": {"known_error": "We have no test on magnets or on bands as narrow as its electrons' and holes', whose masses depend strongly on the functional and the U, and whose real carriers often hop as small polarons."}}, "run_times": {"this_property": ["r²SCAN+U single point with band energies, 6 runs (52 atoms, 80 k-points, spin-polarised): from 90 s (bands at 50 k-points) to 3.7 min (bands at 160 k-points) on 16 vCPUs (AMD EPYC), summing to 17 min.", "BoltzTraP2, band interpolation and Boltzmann transport (52 atoms, 10 bands, 50 irreducible k-points): 4 s on 4 vCPUs (AMD EPYC).", "Together these used 4.5 vCPU-hours."]}}